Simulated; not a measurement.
{"formula": "MgZnO2", "space_group": "R-3m", "property": "point defect", "of": {"defect": "interstitial O"}, "method": {"name": "HSE06 supercell at one k-point, with the atoms held where r²SCAN left them after a search in PBEsol, and corrected for its size", "program": "VASP 6.6.1, with our DFT code for the band gap and the permittivities, and pydefect 0.10.1 for the correction", "known_error": "This sort of defect wasn't checked systematically, but donors' levels deeper than 0.1 eV were 0.3 eV from measured ones on average, and anion vacancies' 0.5 eV."}, "notes": ["Charges from +2 to −2 were calculated, in a supercell of 80 atoms whose images lie 9.9 Å apart. There, at one mean-value k-point, away from Γ, VASP relaxed 17 defect structures with PBEsol, and then, with r²SCAN, the best at each charge that the defect held. A relaxation stops, often at its first step in the second functional, once it is predicted to gain under 4 meV more in the first or 8 meV in the second, and that gain is counted. One that runs out of steps may have up to 50 meV left. The size correction (after Kumagai and Oba) uses a static permittivity of 14.0 to 16.5 by axis.", "Each charge's spin was chosen at a k-point that splits degenerate levels, and in PBEsol unless another came close there, so a higher one may be the true one. Only its likeliest places were calculated, so a lower one may have been missed. Only the nearest neighbours are listed, so longer bonds may be left out.", "The remaining notes are on the crystal's structure and ground state.", "The gap in r²SCAN is typically 20 to 30% too narrow, by our tests."], "caution": "Some of these results are doubtful; see the notes after them.", "values": {"host_band_gap_eV": 4.47, "stable_charges": [1, 0, -2], "transition_levels": [{"charges": "+1/0", "above_valence_band_eV": 0.25, "below_conduction_band_eV": 4.22}, {"charges": "0/-2", "above_valence_band_eV": 3.86, "below_conduction_band_eV": 0.6}]}, "structure": {"cell": {"a": 3.001, "c": 14.626}, "sites": [["Mg", "3a", 0, 0, 0], ["Zn", "3b", 0, 0, 0.5], ["O", "6c", 0, 0, 0.2523]], "relaxed_in": "r²SCAN", "starting_structure": "a calculated one from the Alexandria database"}, "ground_state": {"method": "r²SCAN", "program": "our DFT code", "energy_above_hull_meV_per_atom": 50, "magnetic_order": "none"}, "notes_on_the_results": {"notes": ["VASP then ran HSE06 on five of the defect's structures and on the perfect cell, with the atoms held. Those are the states that were stable in r²SCAN or might become so, and the hybrid hasn't tested any other charge. The valence-band top is the perfect cell's highest level, moved by r²SCAN's step from its k-point to the true top, and the gap of 4.5 eV is HSE06's by our DFT code.", "As the Fermi level rises through the gap, the defect's charge goes from +1 to 0, then −2. (+1/0) lies 0.25 eV above the valence-band top and 4.22 eV below the conduction-band bottom. (0/−2) lies 3.86 eV above the valence-band top and 0.60 eV below the conduction-band bottom. It takes more than one electron at once (negative U), and there the charge −1 lies 0.35 eV higher.", "Counting from the valence-band top, the study from r²SCAN's energies, in the same gap, has (+1/0) at 0.93 eV; (0/−2) at 3.83 eV. Not all of that study's levels are settled.", "At a charge of −2, it has 3 Zn at 1.86 Å and 1 Mg at 1.89 Å. At a charge of 0, it has 1 O at 1.44 Å, and one O atom has moved 0.7 Å away from it. At a charge of +1, with one unpaired electron and 51% of the atoms' spin on three O, it has 1 O at 1.41 Å.", "In HSE06 some of the charge is in a band at a charge of +2, so that state is left out.", "At a charge of +1, HSE06 leaves a force of 1.9 eV/Å, net of any in the perfect cell, on an atom, so that state might gain up to some tenths of an eV by relaxing.", "HSE06 often makes so wide a gap too narrow, by a few tenths of an eV or, in the widest, by over 2 eV, so levels may lie further from one edge or both than is given, and one just inside the true gap may be missed."]}, "run_times": {"this_property": ["Our DFT code, r²SCAN single point (4 atoms, 256 k-points): 5 s on 4 vCPUs (AMD EPYC).", "Our DFT code, HSE06 single point with band energies (4 atoms, 196 k-points, bands at 2 k-points): 9 s on 16 vCPUs (AMD EPYC).", "Our DFT code, r²SCAN single point with band energies (4 atoms, 500 k-points, bands at 4 k-points): 3 s on 4 vCPUs (AMD EPYC).", "Our DFT code, r²SCAN DFPT Γ-point phonons, permittivity and Born charges with their ground state (4 atoms, 256 k-points, further k-points of its own for the field's response): 10 s on 4 vCPUs (AMD EPYC).", "pydefect, finite-size charge corrections, 20 runs: 2 to 3 s each on 4 vCPUs (Intel Xeon), summing to 42 s.", "Its runs, timed or not, include those on the perfect crystal, and the semilocal search for the defect's structures."]}}